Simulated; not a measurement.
{"film": "amorphous Ga–Zn oxide (Ga:Zn = 1:5)", "defect": "one added H", "series": "Added H atoms in amorphous Ga–Zn oxide (Ga:Zn = 1:5), from site to site", "method": "Plane-wave PAW DFT in our DFT code, at the one k-point (¼, ¼, ¼) and at the film's own fixed lattice. r²SCAN found the structures, with the middle of a smooth cutoff at 330 eV in the searches and then at 540 eV. HSE06, DD-PBE0 and HISS are single points at those structures, at 510 eV. DD-PBE0 has 1/ε∞ = 0.288 of exact exchange, by the film's calculated ε∞, and HISS is a double range-separated hybrid. An even number of electrons was relaxed without spin, and then tested for a lower magnetic state in r²SCAN, but in the hybrids only at saddles with a narrow gap. \"HSE06, relaxed\" is no single point, but has each structure converged again in HSE06. At each charge DFT relaxed starting structures about the site, and for a full shell that stayed there a learned potential proposed more. The lowest form at the site was taken, which needn't be the lowest in the cell. Where hops were searched, it then settled, step by step, into any lower minimum that it reaches with its electrons kept, either over less than 0.2 eV or, if that minimum is no hop away, by a way no higher than its lowest hop. Values are for the settled form unless they say otherwise. H was searched throughout one sphere, of radius 3.5 Å about an O, so its forms lie at different places. At +1 it's a hydroxyl. At −1 it was searched as H⁻ on metal, and separately as a hydroxyl beside two electrons that metals trap within 4.2 Å of the H, and a level takes the lower of those in each method unless it says otherwise. That second search mostly began by drawing two metals together as the O between them made way. It had no learned potential, hops or settling, so how fast its form arises is unknown, and charge 0 wasn't started from it. A formation energy has the Fermi level at the conduction edge, counts O from ½O₂ and H from ½H₂ at rest, and has Kumagai and Oba's correction for a charge's images. A level (q/q′) is the Fermi level at which those charges tie. Levels are counted from the same method's conduction edge in the perfect cell, with its atoms at rest, so a negative one is in the gap and a positive one in the band. That edge is at Γ, from a 2×2×2 mesh. Electrons that spread over more than a quarter of the atoms are the band's, and give no value. Atoms' shares and charges, lengths and harmonic wavenumbers are r²SCAN's. A free energy adds the ideal gas and three modes for each atom that comes or goes, and no other change in the film's vibrations or edges. To see whether the glass itself had relaxed, each full shell's form was undone, with any missing O put back in the best of up to 25 holes. A form one hop away wasn't, and may include such a gain. It's the end of one of the lowest few hops, and others may end lower. In, Ga and Zn count as bonded to O within 2.65, 2.35 and 2.5 Å, and to H within 2.45, 2.2 and 2.25. A bond to O is broken or made if it passes that by 0.15 Å on both sides. Coordinates are in Å from the O, the vacant site, the H or the middle of two H.", "film's_making": "The film is modelled by 7 cubic, periodic and stoichiometric cells of 150 atoms, with no surface and no hydrogen of their own. A learned potential cooled each from a melt, at 30 K/ps from 1,900 to 700 K, at no pressure. Most compositions were cooled more slowly, but those like this one then tend to crystallise. 1 more of this film's cells was dropped for beginning to crystallise. r²SCAN relaxed the cells to zero pressure, though a cube keeps a shear stress of about 1 GPa, and aged them: it put a vacancy (neutral, and +2) or a proton at each O, or a hydride beside each metal atom, relaxed, undid that and relaxed again, and kept any form that was over 0.04 eV lower with no O–O or metal–metal bond. A wider search can still find lower ones. A sputtered or ALD film isn't made so, and its structure may differ.", "known_errors": "At 34 sites r²SCAN's search was repeated with twice the effort and another seed. Of their 60 forms, 49 kept their energy within 0.05 eV. Seven came out lower, by up to 0.4 eV (about 30% of r²SCAN's gap), and four higher, by up to 0.75. Forms in five compositions were relaxed again in cells eight times as large, in r²SCAN at the lower cutoff and with no new search. Some bare vacancies then gave their electrons to the band, and fell by 0.4 to 1.5 eV (30% of r²SCAN's gap or more), so the small cell can hold forms that a film wouldn't. They were all three neutral ones whose filled level lay within 0.3 eV of the conduction edge, three of 13 from there to 0.7, and seven of nine at +1 within 0.6, but none of 13 deeper forms. With electrons kept at the defect, 39 levels moved by 0.05 eV (root mean square; 4% of that gap), and 81 formation energies by 0.06, but 20 others, in which more than five atoms move over 0.5 Å, by 0.18 (15%). At the same structures, 16 r²SCAN levels differed in VASP by 0.04 eV, and 40 formation energies by 0.07 (root mean squares; 3 and 5% of the gap). From each method's conduction edge, 29 levels lay on average 0.57 eV higher in r²SCAN than in the RPA with G₀W₀'s edge, and 0.40 higher in HSE06 (19 and 14% of G₀W₀'s gap). DD-PBE0's and HISS's differed from the RPA's by 2 and 5% of it (root mean squares), though their gaps are 17% wider. Those tests were made before the hydroxyl was searched at −1. With about twice the starts its energy stayed within 0.05 eV at 17 of 24 sites, fell at six, by up to 0.3 eV (about 25% of r²SCAN's gap), and rose at one, by 0.4. A site then also starts from the whole cell's other minima, which lowered about one in eight, by a median of 0.3 eV and up to 1.2. Others may be missed by as much. In cells eight times as large, 20 forms with two electrons trapped beside one H were relaxed again too. Five of the nine whose filled level lay over r²SCAN's conduction edge or within 0.3 eV of it gave them to the band, but none of 11 deeper ones. With their electrons kept, their levels moved by 0.05 eV (root mean square; 3% of r²SCAN's gap). With the hydroxyl, 13 r²SCAN levels differed in VASP by 0.02 eV (2% of the gap), and 11 lay on average 0.57 eV over the RPA's, HSE06's 0.36 over, DD-PBE0's 0.04 under and HISS's 0.06 over (19, 12, 1 and 2% of G₀W₀'s gap). The correction for images puts its whole charge at the H, which by a model of two point charges lowers its level by about 0.02 eV.", "lab_check": "We found no measured thermodynamic level or formation energy of this defect in an amorphous film, so those and their trends with composition are unchecked. r²SCAN and HSE06 make H a shallow donor in crystalline ZnO, In₂O₃ and β-Ga₂O₃, as H or muonium is observed to be, while DD-PBE0 and HISS put its (+1/−1) level 0.3 eV under β-Ga₂O₃'s conduction edge. In dense amorphous InGaZnO₄ each method makes the lowest H⁺ stabler than the lowest H⁻ up to the conduction edge, in all eight cells, and in HSE06 no neutral atom was stable at any of 58 sites, as measured carriers and muons imply. A hydroxyl beside two trapped electrons, which was searched after that check, is stabler than the cell's lowest H⁺ at the edge in one of them in DD-PBE0 and HISS, and in none in r²SCAN or HSE06. With no bar set, H⁻'s filled level there (at the 50 or so sites where it stood out from the valence band) was on average 27% shallower in HSE06 than a measured state that grows with H but may be OH's, and 3 to 6% deeper in HISS and DD-PBE0. Five of hydrogen's harmonic wavenumbers in crystalline ZnO and In₂O₃ were 5.3% from measured ones in r²SCAN (root mean square, with the stretches' anharmonicity taken out), which just misses our bar of 5%. HSE06's gap of amorphous InGaZnO₄ is 21% under measured ones, and DD-PBE0's and HISS's are 8 to 9% over.", "cell": {"atoms": "Ga12 Zn60 O78", "side_Å": 12.24, "film's_density_g/cm³": 5.27}, "site": "cell 6, site 72, an O that was chosen at random, apart from its cell's others", "cell's_gap_eV": {"r²SCAN": 1.38, "HSE06": 2.57, "DD-PBE0": 3.63, "HISS": 3.46, "HSE06, relaxed": 2.59}, "calculated_static_permittivity_in_the_correction": 11.1, "charges": [{"charge": "+1", "starting_structures": "54, of which 7 went to another place or bonding", "hydrogen_is": "a hydroxyl", "hydrogen": [{"nearest_O_Å": 1.038, "next_O_Å": 1.49, "between_those_O_Å": 2.52, "nearest_O's_metals": "Zn at 2.01 Å (4 O), Zn at 2.05 Å (4 O), Zn at 2.09 Å (5 O)", "Bader_charge_e": 0.63}], "from_the_chosen_site_Å": 3.59, "film's_change": {"furthest_move": "O by 1.10 Å", "move_over_0.5_Å": "5 O and 5 Zn", "bonds_broken": "9 Zn–O", "bonds_made": "8 Zn–O"}, "atoms_within_3.5_Å_xyz": "H 0.00 0.00 0.00; O 0.53 0.22 -0.86; O -0.60 -0.30 1.33; Zn 0.73 -1.77 -1.30; Zn 1.94 1.46 0.06; Zn -0.67 1.38 -1.96; Ga -0.10 1.04 2.41; Zn 0.44 -1.87 2.07; O 1.16 -2.57 0.40; O -1.22 -2.25 -1.47; O 1.73 1.42 2.13; O -3.09 0.04 -0.07; Zn -2.54 -1.02 1.60; Zn -2.56 -0.78 -1.77; O -1.74 2.74 -0.79; O -1.22 2.48 1.98; O 1.09 3.23 -0.09", "H's_wavenumbers_cm⁻¹": [2347, 1312, 1197], "formation_energy_eV": {"r²SCAN": -1.22, "HSE06": -1.04, "DD-PBE0": -0.63, "HISS": -0.82, "HSE06, relaxed": -1.03}, "of_which_the_images'_correction_in_r²SCAN_eV": 0.1}, {"charge": "0", "searched_without": "any start from the hydroxyl beside trapped electrons, which with one electron may be a form too, and the lowest", "starting_structures": "2, of which 1 trapped their charge elsewhere in the film and 1 gave electrons to the conduction band", "no_form": "r²SCAN found none here, and the hybrids weren't tried."}, {"charge": "−1", "searched_as": "H⁻ on metal", "starting_structures": "45, of which 11 went to another place or bonding and 6 gave electrons to the conduction band", "hydrogen_is": "H on metal", "hydrogen": [{"nearest_O_Å": 2.528, "its_metals": "Zn at 1.62 Å (3 O), Zn at 1.71 Å (3 O)", "Bader_charge_e": -0.42}], "from_the_chosen_site_Å": 3.37, "film's_change": {"furthest_move": "O by 1.89 Å", "move_over_0.5_Å": "2 O and 1 Zn", "bonds_broken": "4 Zn–O", "bonds_made": "1 Ga–O and 1 Zn–O"}, "atoms_within_3.5_Å_xyz": "H 0.00 0.00 0.00; Zn -0.11 1.38 0.84; Zn 1.56 -0.69 -0.15; Zn -0.51 -0.55 -2.36; O -1.69 -1.46 -1.18; O 0.63 -0.62 2.59; O 1.26 -1.65 -1.92; O 2.72 0.95 -0.13; Ga -2.88 -0.63 -0.13; Zn -1.02 -1.48 2.34; O 0.42 2.97 -0.27; O -0.98 1.38 -2.53; O -2.86 1.20 -0.21; O 1.43 1.95 2.10; O -1.58 2.07 1.96; O 2.21 -2.26 0.80; O -2.71 -1.28 1.56", "H's_wavenumbers_cm⁻¹": [1577, 1126, 572], "formation_energy_eV": {"r²SCAN": 0.76, "HSE06": 0.53, "DD-PBE0": 0.03, "HISS": -0.04, "HSE06, relaxed": 0.51}, "of_which_the_images'_correction_in_r²SCAN_eV": 0.13, "to_add_for_a_free_energy_eV": {"for its H, against 0.05 bar of H₂": {"100 °C": 0.32}}}, {"charge": "−1", "searched_as": "a hydroxyl beside two trapped electrons", "starting_structures": "85, of which 30 gave electrons to the conduction band, 20 went to another place or bonding and 8 trapped their charge elsewhere in the film, but the structure given came from a search of the whole cell, whose runs are in that one's record", "hydrogen_is": "a hydroxyl", "hydrogen": [{"nearest_O_Å": 0.994, "next_O_Å": 1.78, "between_those_O_Å": 2.74, "nearest_O's_metals": "Zn at 1.98 Å (4 O), Zn at 2.12 Å (4 O), Zn at 2.25 Å (3 O)", "Bader_charge_e": 0.62}], "trapped_electrons": {"of_the_highest_filled_level": "Zn with 3 O has 13% (and gains 0.44 e), Zn with 3 O has 12% (and gains 0.44 e), Zn with 3 O has 10% (and gains 0.32 e)", "closest_of_those_metals": "Zn–Zn at 2.49 Å, against 2.93 in the perfect film"}, "from_the_chosen_site_Å": 3.41, "film's_change": {"furthest_move": "O by 2.18 Å", "move_over_0.5_Å": "2 O and 3 Zn", "bonds_broken": "3 Zn–O", "bonds_made": "1 Ga–O and 2 Zn–O"}, "atoms_within_3.5_Å_xyz": "H 0.00 0.00 0.00; O -0.17 0.98 0.04; O -0.22 -1.74 -0.29; Zn -1.32 1.15 -1.73; Zn -1.43 1.31 1.54; Zn 1.73 2.18 0.09; Zn -2.09 -1.85 -0.88; Ga -0.20 -2.75 1.25; Zn 1.21 -2.61 -1.39; O -2.78 -0.14 -1.59; O 0.11 1.00 -3.10; O 1.09 -2.09 2.36; O -1.77 -0.01 3.00", "H's_wavenumbers_cm⁻¹": [3183, 1075, 986], "trapped_electrons'_Kohn–Sham_level_eV": {"r²SCAN": -0.96, "HSE06": -1.78, "DD-PBE0": -2.76, "HISS": -2.42, "HSE06, relaxed": -1.74}, "formation_energy_eV": {"r²SCAN": 0.71, "HSE06": 0.51, "DD-PBE0": 0.11, "HISS": 0.41, "HSE06, relaxed": 0.5}, "of_which_the_images'_correction_in_r²SCAN_eV": 0.03}], "level_(+1/−1)_from_the_conduction_edge_eV": {"r²SCAN": 0.96, "HSE06": 0.78, "DD-PBE0": 0.33, "HISS": 0.39, "HSE06, relaxed": 0.76}, "that_level_with_each_form_at_−1_eV": {"searched as H⁻ on metal": {"r²SCAN": 0.99, "HSE06": 0.78, "DD-PBE0": 0.33, "HISS": 0.39, "HSE06, relaxed": 0.77}, "searched as a hydroxyl beside two trapped electrons": {"r²SCAN": 0.96, "HSE06": 0.78, "DD-PBE0": 0.37, "HISS": 0.62, "HSE06, relaxed": 0.76}}, "stable_charge_at_the_conduction_edge,_before_any_hop": {"r²SCAN": "+1", "HSE06": "+1", "DD-PBE0": "+1", "HISS": "+1", "HSE06, relaxed": "+1"}, "those_methods_agree_on_it": true, "notes": ["At charge +1, it settled outside the places or the bonding that were searched, and the values are for where it went.", "At charge +1, the film doesn't go back once the defect is undone, but in r²SCAN stays 0.18 eV over where it began.", "In the first form at −1, the film doesn't go back once the defect is undone, but in r²SCAN stays 0.57 eV over where it began.", "In the second form at −1, the film doesn't go back once the defect is undone, but in r²SCAN stays 1.40 eV over where it began."], "note_on_the_runs": "A run of rough relaxations has up to four, with the time of all and the steps of the longest.", "run_times": ["rough r²SCAN relaxations of a search, in our DFT code, 58 runs (150 to 151 atoms): 62 to 1,694 s each on 4 vCPUs (AMD EPYC, AMD EPYC 9755, Intel Xeon).", "relaxations with a learned potential, and not DFT, 2 runs (151 atoms): 6 to 7 s each on one shared H100.", "r²SCAN relaxation and single point, in our DFT code, 6 runs (150 to 151 atoms): 115 to 641 s each on 8 vCPUs (AMD EPYC, AMD EPYC 9755, Intel Xeon).", "single points in HSE06, DD-PBE0, HISS, with the search for lower states, in our DFT code, 4 runs (150 to 151 atoms): 49 to 67 s each on one H100.", "HSE06 relaxation and single point, in our DFT code, 4 runs (150 to 151 atoms): 18 to 29 s each on one H100.", "r²SCAN force constants by finite differences, in our DFT code, 3 runs (151 atoms): 126 to 894 s each on 8 vCPUs (AMD EPYC, AMD EPYC 9755, Intel Xeon).", "the molecule H₂ in each method, in our DFT code (2 atoms): 46 s on one H200.", "single points in r²SCAN, HSE06, DD-PBE0, HISS, with the search for lower states, in our DFT code (150 atoms): 99 s on one H100.", "single points in HSE06, with the search for lower states, in our DFT code (150 atoms): 33 s on one H100."]}